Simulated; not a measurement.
{"formula": "La2GdMg3Pt2Au", "space_group": "Amm2", "property": "Mössbauer parameters", "of": {"nucleus": "197Au"}, "method": {"name": "r²SCAN", "program": "dft", "known_error": "Those of linear gold(I) were 11 to 38% too small, and those of square-planar gold(III) up to 1.9 mm/s off, most of all where the measured one is near zero. These runs use the DFT code's usual PAW data, as the ground state did."}, "notes": ["The hyperfine field rests on the calculated magnetic order, leaves out its orbital and dipolar parts, which can be as large, and isn't given as a value. It has hardly been tested at this nucleus, and may be several times off.", "Spin–orbit coupling is left out, which can move the gradients at and beside Gd, Pt and Au. In our tests it moved some heavy elements' by next to nothing, and Bi's in Bi₂Se₃ by over half.", "The gradients are those of the magnetic state, whose order, uneven filling of the orbitals or slight distortion can give a site a gradient or an asymmetry that the structure's symmetry forbids.", "The line was fitted to shifts from −1.47 to +2.45 mm/s, so one outside that range may be further off.", "The remaining notes are on the crystal's structure and ground state.", "r²SCAN can choose the wrong magnetic order in a metal."], "structure": {"cell": {"a": 4.128, "b": 13.334, "c": 7.626}, "sites": [["La", "4d", 0, 0.2106, 0], ["Gd", "2a", 0, 0, 0.3728], ["Mg", "2b", 0.5, 0, 0.0362], ["Mg", "4e", 0.5, 0.1181, 0.6646], ["Pt", "4e", 0.5, 0.1627, 0.2915], ["Au", "2a", 0, 0, 0.7843]], "relaxed_in": "r²SCAN", "starting_structure": "a calculated one from the Open Quantum Materials Database"}, "values": {"sites": {"Au": {"isomer_shift_mm_per_s": null, "quadrupole_splitting_mm_per_s": 0.75, "Vzz_1e21_V_per_m2": 7.03, "asymmetry": 0.22, "Vzz_axis": "along a", "contact_hyperfine_field_T": null}}}, "ground_state": {"method": "r²SCAN", "program": "dft", "energy_above_hull_meV_per_atom": 5, "magnetic_order": "antiferromagnetic"}, "notes_on_the_results": {"notes": ["The parameters are for atoms at rest. Velocities are for the γ ray of 77.3 keV. The splitting has the sign of eQVzz, for the ground level's tabulated quadrupole moment Q of +547 mb (Stone, IAEA, INDC(NDS)-0833, 2021).", "At Au the isomer shift comes out as +6.13 mm/s.", "At Au the calculation gives a contact hyperfine field of size 21.5 T.", "By Löwdin's projections in the DFT code, Au's d orbitals hold 9.72 electrons, and dxy + dx²−y² − (dxz + dyz)/2 − dz² is −0.04, with z along the axis of Vzz. These counts move charge from anions to cations, so they compare only between sites with like neighbours, and to about 0.03 electron. A positive imbalance makes Vzz more positive, but uneven p orbitals, which aren't counted, often outweigh it.", "The isomer shift is against a source in Pt, from the density at the nucleus by a straight line that is fitted to the measured shifts of 12 sites. It misses those by nearly a fifth of their range, so the shift isn't given as a value."]}, "run_times": {"this_property": ["r²SCAN single point with electric field gradients (18 atoms, 480 k-points, spin-polarised): 11 min on 16 vCPUs (Intel Xeon).", "r²SCAN single point with electric field gradients on a coarser k-mesh as a check (18 atoms, 245 k-points, spin-polarised): 6.0 min on 16 vCPUs (Intel Xeon).", "r²SCAN single point (18 atoms, 240 k-points, spin-polarised): 2.9 min on 16 vCPUs (AMD EPYC).", "Together these used 5.3 vCPU-hours."]}}